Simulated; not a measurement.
{"fragment": "CHOH", "formula": "CH2O", "covered_by": "(MeCp)*, 3 in the cell, or 1.6 a nm²", "abbreviations": {"MeCp": "methylcyclopentadienyl, C6H7"}, "face": "Ir(211)", "about": "Part of a network of reactions for the thermal atomic layer deposition of Ir on itself. The slab was cut from the crystal at rev-vdW-DF2's lattice (a = 3.859 Å), and is 8.5 Å thick, with its lowest 50% of atoms held. It has (111) terraces three atoms wide, between (100) steps. In rev-vdW-DF2's tests of this slab with Cl, CO and an adatom, a finer k-mesh than the energies' moved an energy of adsorption by up to 0.008 eV (0.4%), a wider cell (where the site was the same) by 0.009 eV (0.5%), and more held layers by 0.02 eV (1.2%), where the percentages are of those energies' mean size.", "method": "Plane-wave PAW DFT in our DFT code. rev-vdW-DF2 made the structures and vibrations, from starts that learned potentials proposed, and r²SCAN+rVV10, optB88-vdW and RPBE are single points on those structures. optB88-vdW is close kin to rev-vdW-DF2, so their agreement shows little. RPBE has no dispersion, so it binds large fragments too weakly, to the slab and to each other. A star marks what is adsorbed. Energies are electronic, with no zero-point energy unless they say so. PET-MAD ran with D3 dispersion. The slab is Ir120, with its lowest 60 atoms held, in a cell of 1.82 nm² by 25 Å, with a dipole correction. Its k-mesh is 2×2 shifted for structures and 2×2 shifted for energies, which are extrapolated from a Gaussian smearing of 0.2 eV. Each energy had a search for lower electronic states. rev-vdW-DF2's also tested for a magnet, and the other methods have spin only where it found one. In a bond or a structure the slab's atoms are marked (s) and the layer's (l), and z is from the slab's highest atom under the layer alone. Atoms count as bonded within 1.22 times the sum of their covalent radii plus 0.1 Å, and hollows of different stacking aren't told apart. Wavenumbers are with the slab held still, so by the reduced mass the stretch of a bond to one of its atoms is too low, by up to about half where that atom is much the lighter. The layer is held still too, so the stretch of a heavy atom's bond to one of its light atoms can be several times too low. The layer's copies are spectators, and whatever the equation names is added to them. Every structure has that same count, which stay whole on the slab but are arranged anew, and its energy is taken against the layer alone, as its own search arranged it, which needn't be the lowest way. What is added can squeeze the spectators into the rest of a small cell, which can cost more than on a wide face at this coverage. Only a metal atom that is added, bare or in a complex, may bond to spectators, and not if one of its ligands is their like. Any other bond to one counts as another species, and so as another step. Whether such a layer would form, or last at a process's temperature, isn't tested here.", "the_layer_alone_in_rev-vdW-DF2": {"copies_by_their_bonds": {"C to 1 Ir (×5)": 2, "C to 1 Ir (×4)": 1}}, "known_errors": ["Against 9 binding energies of H, O and small molecules on Ru, Rh and Ir, derived from measurements, the mean absolute error was 0.33 eV (29% of the mean size) in rev-vdW-DF2, 0.49 (43%) in r²SCAN+rVV10, 0.33 (29%) in optB88-vdW and 0.29 (25%) in RPBE. In rev-vdW-DF2, all of them were too strong. RPBE's error is mostly that of NH₃ and two alkanes, which it binds too weakly or not at all. In rev-vdW-DF2, 7 differences between them of over 0.2 eV (0.61 on average) were 25% off, and 100% had the right sign. So rev-vdW-DF2 missed our pass mark (0.2 eV and 25%, with differences under 50% off and 85% right in sign). Trends between faces are barely tested. No measured case had a halogen, a precursor or a large ligand, or was on Mo or a compound.", "That check is of clean faces. Among spectators only two values were checked, water's binding among O on Ru and CO's barrier to burning among O on Rh (with 0.44 of a layer, against the measured 0.5), and the mean absolute error was 0.18 eV (20% of the mean size) in rev-vdW-DF2, 0.33 (37%) in r²SCAN+rVV10, 0.18 (21%) in optB88-vdW and 0.27 (30%) in RPBE. These are too few for a pass.", "A lower arrangement may exist. A fragment that is no step's reactant has seldom had such a start.", "Of 161 random states and tops on covered faces, a search twice as long from another seed found one lower by over 0.1 eV for 29 (18%), by 1.12 eV at most, and only a higher one for 25. It found one for 1 of the 2 that had none.", "In 14 random cases with no spin in the narrower cells, VASP's r²SCAN+rVV10 gave the saddles' heights over their two ends within 0.008 eV of this program's on average (1.0% of their mean size), and 0.04 eV at worst."], "search": "The learned potential PET-MAD relaxed 66 starts, and then 32 changes to the lowest. Some were set aside, as it broke up (2 starts); it bonded to a spectator (2 starts). Another learned potential relaxed the lowest again. DFT relaxed 4 of the proposed structures.", "reaction": "CH4(g) + H2O(g) → CHOH* + 2 H2(g)", "its_energy_eV": {"covered": {"rev-vdW-DF2": 0.43, "r²SCAN+rVV10": 0.45, "optB88-vdW": 0.44, "RPBE": 1.13, "range": "0.70 eV, 114% of their mean size (0.02 eV without RPBE)", "signs": "agree"}, "clean": {"rev-vdW-DF2": 0.45, "r²SCAN+rVV10": 0.47, "optB88-vdW": 0.47, "RPBE": 1.1}}, "rise_from_the_clean_face_eV": {"rev-vdW-DF2": -0.02, "r²SCAN+rVV10": -0.02, "optB88-vdW": -0.03, "RPBE": 0.04, "range": "0.07 eV, of values near zero (0.01 eV without RPBE)", "signs": "too near zero to tell"}, "in_rev-vdW-DF2": {"bonded": "C to 2 Ir", "bonded_on_the_clean_face": "C to 2 Ir", "bonds_to_the_slab_Å": {"C1–Ir(s)": [2.08, 2.09]}, "own_bonds_Å": {"C1–H2": 1.1, "C1–O3": 1.37, "O3–H4": 0.99}, "bader_charge_e": -0.17, "bader_charges_e": {"C1": 0.3, "H2": 0.04, "O3": -1.06, "H4": 0.55}, "work_function_eV": {"the_layer_alone": 4.12, "with_it": 4.17}, "wavenumbers_cm-1": "86 144 283 331 470 527 799 1061 1163 1342 2921 3341", "to_the_nearest_spectators_Å": ["C1–H(l) 3.13", "H2–C(l) 3.52", "H4–H(l) 4.35"], "structure_Å": "C1 0.00 0.00 1.47; H2 -0.67 -0.16 2.33; O3 1.25 0.27 1.95; H4 1.85 0.42 1.18; Ir(s) -0.80 1.17 -0.05; Ir(s) -0.27 -1.43 -0.04; H(l) -0.07 2.84 2.79; C(l) -4.13 -0.80 2.24; H(l) 3.83 4.17 2.14"}, "notes": ["Some of the clean face's values are from a cell of another width."], "run_times": ["a search for a fragment's layers with the learned potential PET-MAD (224 atoms): 5,634 s on 16 vCPUs (AMD EPYC).", "anneals by molecular dynamics, and relaxations with a learned potential, and not DFT (159 atoms): 67 s on one shared H100.", "relaxations with a learned potential, and not DFT, 2 runs (159 to 163 atoms): 1 to 3 s each on one shared H100.", "rev-vdW-DF2 relaxation of a slab in our DFT code, 8 runs (159 to 163 atoms): 370 to 966 s each on 16 vCPUs (AMD EPYC, Intel Xeon).", "rev-vdW-DF2 single point on a slab in our DFT code, with a search for lower electronic states, 4 runs (159 to 163 atoms): 77 to 688 s each on 16 vCPUs (AMD EPYC, Intel Xeon).", "a search for a fragment's poses with the learned potential PET-MAD (124 atoms): 261 s on 16 vCPUs (AMD EPYC).", "a search for a fragment's poses among spectators with the learned potential PET-MAD (163 atoms): 848 s on 16 vCPUs (Intel Xeon).", "r²SCAN+rVV10 single point on a slab in our DFT code, with a search for lower electronic states, 2 runs (159 to 163 atoms): 257 to 339 s each on 16 vCPUs (AMD EPYC).", "optB88-vdW single point on a slab in our DFT code, with a search for lower electronic states, 2 runs (159 to 163 atoms): 118 to 210 s each on 16 vCPUs (AMD EPYC, Intel Xeon).", "RPBE single point on a slab in our DFT code, with a search for lower electronic states, 2 runs (159 to 163 atoms): 82 to 91 s each on 16 vCPUs (AMD EPYC).", "rev-vdW-DF2 force constants of an adsorbate by finite differences in our DFT code (163 atoms): 1,263 s on 16 vCPUs (AMD EPYC)."]}